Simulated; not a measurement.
{"formula": "Sc2MgAl", "space_group": "P4/mmm", "property": "electric field gradients and quadrupole couplings", "method": {"name": "r²SCAN", "program": "dft", "known_error": "In our tests on 74 crystals, 83 quadrupole couplings of various elements lay typically 10% from the measured ones, and within 25% four times in five, though small ones can be far off."}, "notes": ["The gradients are for atoms at rest. Vzz is the tensor's principal value of largest size. A coupling is the size of eQVzz/h, for the isotope's tabulated quadrupole moment Q (Stone, IAEA, INDC(NDS)-0833, 2021)."], "caution": "Some of these results are doubtful; see the notes after them.", "structure": {"cell": {"a": 3.463, "c": 7.031}, "sites": [["Sc", "2g", 0, 0, 0.2636], ["Mg", "1c", 0.5, 0.5, 0], ["Al", "1d", 0.5, 0.5, 0.5]], "relaxed_in": "r²SCAN", "starting_structure": "a calculated one from the Alexandria database"}, "values": {"sites": {"Sc": {"Vzz_1e21_V_per_m2": -0.12, "asymmetry": 0.0, "isotope": "45Sc", "quadrupole_coupling_size_MHz": 0.613, "highest_NQR_line_MHz": 0.131}, "Mg": {"Vzz_1e21_V_per_m2": 0.79, "asymmetry": 0.0, "isotope": "25Mg", "quadrupole_coupling_size_MHz": 3.8, "highest_NQR_line_MHz": 1.14}, "Al": {"Vzz_1e21_V_per_m2": -1.18, "asymmetry": 0.0, "Vzz_axis": "along c", "isotope": "27Al", "quadrupole_coupling_size_MHz": 4.17, "highest_NQR_line_MHz": 1.25}}}, "ground_state": {"method": "r²SCAN", "program": "dft", "energy_above_hull_meV_per_atom": 27, "magnetic_order": "none"}, "notes_on_the_results": {"notes": ["By Löwdin's projections, Al's p orbital along the axis of Vzz holds 1.08 electrons, and the two across it 0.85 each on average. These counts move charge from anions to cations, so they compare only between sites with like neighbours, and to about 0.03 electron. In our tests such counts followed large changes of a gradient, but not always those of about 10%.", "At Sc and Mg, a coarser mesh of k-points may change the gradient by up to a quarter, or by 0.04 × 10²¹ V/m² where it is small.", "The remaining notes are on the crystal's structure and ground state.", "The crystal lies 27 meV per atom above another structure of this formula, one from the Materials Project in space group Fm-3m."]}, "run_times": {"this_property": ["r²SCAN single point with electric field gradients (4 atoms, 11,264 k-points): 15 s on 16 vCPUs (Intel Xeon).", "r²SCAN single point with electric field gradients (4 atoms, 4,624 k-points): 22 s on 4 vCPUs (Intel Xeon).", "r²SCAN single point (4 atoms, 2,560 k-points): 19 s on 4 vCPUs (Intel Xeon).", "Together these used 6.7 vCPU-minutes."]}}